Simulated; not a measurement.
{"formula": "Y8In2Ga", "space_group": "C2/m", "property": "relaxed structure and formation energy", "method": {"name": "r²SCAN", "program": "dft", "known_error": "On alloys and other crystals with few anions or none in our tests, it missed measured formation enthalpies by 0.05 eV per atom and volumes by 1.5% on average. Its competing phases and elements may have used any of our builds. Put on one zero, their energies agreed within 0.13 meV per atom in nine of ten, but about one magnetic run in fifty ended in another state."}, "notes": ["A learned potential took the relaxation's first steps, and DFT finished it. No distortion of lower symmetry was looked for, except any that an order of spins or orbitals brings, so the crystal may be unstable against one.", "The hull is built from a list of measured and predicted phases of these elements, in the same method. Most of those were relaxed by a learned potential and then loosely by DFT, which in a few left the potential's cell as it was.", "In our tests the cohesive energies of 22 transition metals missed by 0.4 eV per atom on average, and a compound carries its elements' errors in proportion.", "The states at the Fermi level are averaged over about 0.1 eV.", "A label such as Y1 counts that element's sites, in the structure's order.", "The formation energy is relative to hcp Y (ferromagnetic in r²SCAN, unlike the real metal; the moments lower that metal by about 40 meV per Y atom), tetragonal In and α-Ga.", "Our list of phases has no other structure of this formula, so none was compared."], "caution": "Some of these results are doubtful; see the notes after them.", "values": {"formation_energy_eV_per_atom": -0.347, "energy_above_hull_meV_per_atom": 78, "cohesive_energy_eV_per_atom": 4.04, "band_gap_eV": 0.0, "states_at_fermi_level_per_eV_per_atom": 0.89, "unenhanced_sommerfeld_coefficient_mJ_per_K2_per_mol_of_atoms": 2.09, "density_g_per_cm3": 5.24, "volume_Å3_per_atom": 29.1, "magnetic_order": "ferromagnetic", "kind_of_order_is_decided_in_this_method": false, "net_moment_μB_per_formula_unit": 1.43, "dimensions_of_bonding": 3, "is_polar": false, "nearest_neighbours_Å": {"Y–Ga": 2.96, "Y–In": 3.13}, "neighbours": {"Y1": "1 Ga at 3.08 Å, 2 In at 3.37 Å and 10 Y at 3.42 to 3.88 Å", "Y2": "1 Ga at 2.96 Å, 3 In (2 at 3.18 and 1 at 3.20 Å) and 7 Y at 3.38 to 3.73 Å", "Y3": "4 In (1 at 3.13, 2 at 3.43 and 1 at 3.74 Å) and 8 Y at 3.38 to 3.77 Å", "Y4": "2 Ga at 3.06 Å, 1 In at 3.13 Å and 8 Y at 3.26 to 3.88 Å", "In": "10 Y at 3.13 to 3.74 Å", "Ga": "8 Y (2 at 2.96, 4 at 3.06 and 2 at 3.08 Å) [cube]"}, "lowest_mixture_of_other_formulas": [{"formula": "Y2In", "space_group": "P6_3/mmc", "share_of_atoms": 0.409, "formation_energy_eV_per_atom": -0.495, "structure_is_from": "the Materials Project"}, {"formula": "Y5InGa2", "space_group": "I4/mcm", "share_of_atoms": 0.364, "formation_energy_eV_per_atom": -0.613, "structure_is_from": "Alexandria"}, {"formula": "Y", "share_of_atoms": 0.227}], "energy_above_that_mixture_meV_per_atom": 78}, "structure": {"cell": {"a": 19.11, "b": 5.175, "c": 6.765, "beta": 106.86}, "sites": [["Y", "4i", 0.0907, 0, 0.4574], ["Y", "4i", 0.1536, 0, 0.9869], ["Y", "4i", 0.2885, 0, 0.6844], ["Y", "4i", 0.4812, 0, 0.2202], ["In", "4i", 0.3218, 0, 0.2573], ["Ga", "2a", 0, 0, 0]], "relaxed_in": "r²SCAN", "before_relaxation": {"source": "a calculated one from the Alexandria database", "space_group": "C2/m", "cell": {"a": 18.89, "b": 5.16, "c": 6.798, "beta": 104.43}, "sites": [["Y", "4i", 0.0912, 0, 0.459], ["Y", "4i", 0.153, 0, 0.979], ["Y", "4i", 0.2914, 0, 0.6936], ["Y", "4i", 0.4822, 0, 0.2269], ["In", "4i", 0.3171, 0, 0.2549], ["Ga", "2a", 0, 0, 0]]}}, "notes_on_the_results": {"notes": ["The magnetic order is undecided, since the lowest states are too close to rank with confidence. DFT often gives a metal weak moments that the real one lacks, so this one's may not be real."]}, "run_times": {"relaxation_and_ground_state": ["The learned potential PET-MAD, first guess at the structure, which DFT may not use (11 atoms): 8 s on 4 vCPUs (Intel Xeon).", "r²SCAN single point, 2 runs (11 atoms): 17 s (120 k-points, light settings) and 35 s (36 k-points, spin-polarised) on 4 vCPUs (Intel Xeon).", "r²SCAN single point, 12 runs (11 atoms): from 10 s (288 k-points) to 79 s (120 k-points, spin-polarised, light settings) on 16 vCPUs, summing to 6.6 min.", "r²SCAN relaxation, 2 runs (11 atoms, 120 k-points): 11 s (6 steps) and 2.1 min (spin-polarised, 11 steps) on 16 vCPUs.", "r²SCAN single point with band energies (11 atoms, 288 k-points, bands at 222 k-points, spin-polarised): 80 s on 16 vCPUs (Intel Xeon).", "Together these used 2.8 vCPU-hours."]}}